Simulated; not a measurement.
{"formula": "LiScS2", "space_group": "R-3m", "property": "Seebeck coefficient against doping and temperature", "of": {"carriers": "holes"}, "method": {"name": "Boltzmann equation at a constant relaxation time, on HSE06's bands with spin–orbit coupling, as our own script fitted them to its levels and r²SCAN's", "program": "The DFT code and BoltzTraP2 26.3.1", "known_error": "In our only tests with gaps over 1 eV in r²SCAN, on three oxides and TiCoSb, whose gaps reach 2.2 eV, it fell short of all 14 measured coefficients, typically by a third."}, "notes": ["BoltzTraP2 interpolated the bands from 328 k-points that symmetry leaves distinct, and misses further points near the edges by about 1 meV.", "Each mass is that of one parabolic band with as many holes and the same conductivity or Seebeck coefficient.", "The values without an axis are for grains of all orientations side by side.", "While one sign of carrier conducts, the coefficient depends on how the relaxation time changes with energy, and not on its length. The second set of values has scattering in proportion to the density of states, which in doped crystals missed measurements by more, nearly always falling short, and sometimes had the wrong sign.", "Doping only moves the Fermi level in the static crystal's bands, which is crude at 10²¹ per cm³. Phonon drag and polarons are left out, and whether the crystal can be so doped or so heated isn't calculated.", "The remaining notes are on the crystal's structure and ground state.", "The gap in r²SCAN is typically 20 to 30% too narrow, by our tests."], "caution": "Some of these results are doubtful; see the notes after them.", "structure": {"cell": {"a": 3.691, "c": 18.228}, "sites": [["Li", "3a", 0, 0, 0], ["Sc", "3b", 0, 0, 0.5], ["S", "6c", 0, 0, 0.2466]], "relaxed_in": "r²SCAN", "starting_structure": "a calculated one from the Materials Project"}, "values": {"net_doping_per_cm3": [1e+18, 1e+19, 1e+20, 1e+21], "seebeck_coefficient_microvolt_per_K": {"300 K": [555, 363, 199, 72], "600 K": [685, 487, 295, 123], "900 K": [739, 541, 344, 158]}, "seebeck_coefficient_with_scattering_by_density_of_states_microvolt_per_K": {"300 K": [431, 240, 101, 54], "600 K": [586, 390, 213, 95], "900 K": [669, 471, 282, 125]}, "seebeck_coefficient_by_axis_microvolt_per_K": {"a": {"300 K": [540, 348, 188, 76], "600 K": [680, 483, 293, 127], "900 K": [740, 542, 346, 161]}, "c": {"300 K": [632, 435, 240, 62], "600 K": [699, 500, 302, 111], "900 K": [736, 537, 339, 145]}}, "conductivity_over_relaxation_time_1e18_per_ohm_m_s": {"300 K": [0.032, 0.31, 2.9, 29], "600 K": [0.029, 0.29, 2.9, 29], "900 K": [0.029, 0.29, 2.9, 28]}, "conductivity_over_relaxation_time_by_axis_1e18_per_ohm_m_s": {"a": {"300 K": [0.04, 0.39, 3.4, 32], "600 K": [0.034, 0.34, 3.3, 33], "900 K": [0.033, 0.33, 3.3, 33]}, "c": {"300 K": [0.016, 0.16, 1.9, 22], "600 K": [0.021, 0.21, 2.1, 21], "900 K": [0.021, 0.21, 2.1, 20]}}, "fermi_level_below_the_valence_band_top_eV": {"300 K": [-0.09, -0.03, 0.04, 0.18], "600 K": [-0.26, -0.14, -0.01, 0.17], "900 K": [-0.45, -0.27, -0.08, 0.15]}, "conductivity_mass_in_electron_masses": {"300 K": [0.89, 0.9, 0.96, 0.97], "600 K": [0.96, 0.96, 0.97, 0.97], "900 K": [0.98, 0.98, 0.98, 0.99]}, "seebeck_mass_in_electron_masses": {"300 K": [1.6, 1.7, 2.1, 2.5], "600 K": [2.2, 2.2, 2.3, 2.3], "900 K": [2.2, 2.2, 2.2, 2.2]}, "highest_power_factor_over_relaxation_time_1e10_W_per_m_K2_s": {"300 K": 16, "600 K": 44, "900 K": 71}, "doping_at_that_power_factor_per_cm3": {"300 K": 5e+20, "600 K": 8e+20, "900 K": 1e+21}, "seebeck_coefficient_at_that_power_factor_microvolt_per_K": {"300 K": 105, "600 K": 139, "900 K": 158}, "gap_of_these_bands_eV": 2.48}, "ground_state": {"method": "r²SCAN", "program": "dft", "energy_above_hull_meV_per_atom": 0, "magnetic_order": "none"}, "notes_on_the_results": {"notes": ["The bands are r²SCAN's, corrected by a fit to HSE06's own levels at 58 k-points. Near the edges the fit misses a point that is left out of it by about 1 meV, on average.", "The bands have a gap of 2.48 eV, against a gap of 1.84 eV in r²SCAN with spin–orbit coupling.", "Within 0.3 eV of their top, the valence bands have maxima at Γ (one valley), at Γ (one valley, 0.04 eV lower) and at Γ (one valley, 0.16 eV lower).", "The highest power factor is sought among the dopings of 10¹⁷ to 10²¹ per cm³ that give the coefficient the carriers' own sign, and leave the Fermi level within 0.5 eV of the gap. At 900 K it is still rising at one of those limits."]}, "run_times": {"this_property": ["r²SCAN+SOC single point with band energies, 3 runs (4 atoms, 108 k-points): from 5 s (bands at 10 k-points) to 8 s (bands at 58 k-points) on 4 vCPUs (Intel Xeon), summing to 18 s.", "r²SCAN+SOC single point with band energies, 2 runs (4 atoms, 108 k-points): 7 s (bands at 147 k-points) and 8 s (bands at 160 k-points) on 16 vCPUs (AMD EPYC).", "Gaussian-process model of a hybrid's correction to the bands, 3 runs: 1 s each on 4 vCPUs (AMD EPYC), summing to 3 s.", "HSE06+SOC single point with band energies, 2 runs (4 atoms, 64 k-points, light settings): 13 s (bands at 20 k-points) and 19 s (bands at 28 k-points) on 16 vCPUs (AMD EPYC).", "BoltzTraP2, band interpolation and Boltzmann transport (4 atoms, 5 bands, 328 irreducible k-points): 7 s on 4 vCPUs (AMD EPYC).", "BoltzTraP2, band interpolation and search for valleys (4 atoms, 5 bands, 328 irreducible k-points): 5 s on 4 vCPUs (AMD EPYC).", "Together these used 15 vCPU-minutes."]}}